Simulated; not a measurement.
{"formula": "BaCa2PtO5", "space_group": "Immm", "property": "dielectric response", "method": {"name": "r²SCAN perturbation theory, at 0 K", "program": "dft"}, "notes": ["In our tests on crystals that have gaps under 1.5 eV and no Pb or Bi, the electronic permittivity was up to 40% off.", "The indices and the reflectance, at normal incidence, hold well below the gap and above the vibrations, and the polarisability is by Clausius and Mossotti's relation. A single permittivity is a mean over directions, and the single index and the reflectance follow from the mean electronic permittivity. The principal indices are listed lowest first, and the birefringence is their spread.", "Tensors have x along a and y in the plane of a and b, and a Born tensor is that of the atom at its site's listed position, with a row for each direction of the field. An element's sites are numbered in the structure's order.", "The listed frequencies are harmonic, at Γ and transverse, with each degenerate set given once, and a negative one is imaginary. Stability away from Γ wasn't calculated.", "The values leave out spin–orbit coupling."], "caution": "Some of these results are doubtful; see the notes after them.", "structure": {"cell": {"a": 3.919, "b": 5.79, "c": 11.159}, "sites": [["Ba", "2a", 0, 0, 0], ["Ca", "4j", 0.5, 0, 0.2876], ["Pt", "2c", 0.5, 0.5, 0], ["O", "2d", 0.5, 0, 0.5], ["O", "8l", 0, 0.2346, 0.3639]], "relaxed_in": "r²SCAN", "starting_structure": "a calculated one from the Alexandria database"}, "values": {"static_permittivity": null, "electronic_permittivity": 4.81, "ionic_permittivity": null, "refractive_index": 2.19, "principal_refractive_indices": [2.128, 2.188, 2.261], "birefringence": 0.133, "reflectance_below_the_gap": 0.14, "electronic_polarisability_Å3_per_formula_unit": 16.9, "static_permittivity_tensor": null, "electronic_permittivity_tensor": [[5.11, 0, 0], [0, 4.53, 0], [0, 0, 4.79]], "born_charges_e": [{"site": "Ba", "mean": 2.79, "tensor": [[2.97, 0, 0], [0, 3.51, 0], [0, 0, 1.88]]}, {"site": "Ca", "mean": 2.56, "tensor": [[2.27, 0, 0], [0, 2.22, 0], [0, 0, 3.2]]}, {"site": "Pt", "mean": 3.53, "tensor": [[4.9, 0, 0], [0, 2.75, 0], [0, 0, 2.95]]}, {"site": "O1", "mean": -2.88, "tensor": [[-5.75, 0, 0], [0, -1.37, 0], [0, 0, -1.52]]}, {"site": "O2", "mean": -2.14, "tensor": [[-1.66, 0, 0], [0, -2.34, 0.92], [0, 0.86, -2.43]]}], "infrared_active_frequencies_cm-1": [-272, -38, 67, 127, 133, 160, 177, 250, 310, 315, 366, 510, 555, 691], "permittivity_that_each_adds": null, "other_optical_frequencies_cm-1": [148, 179, 247, 257, 268, 277, 282, 376, 601, 632], "highest_polar_longitudinal_frequency_cm-1": 818}, "ground_state": {"method": "r²SCAN", "program": "dft", "energy_above_hull_meV_per_atom": 33, "magnetic_order": "none"}, "notes_on_the_results": {"notes": ["The least direct gap is only 1.11 eV in r²SCAN, whose gaps are usually too narrow, so the electronic permittivity and the figures that grow with it may be too large. In our tests r²SCAN's ε∞ was 7% above measurement in GaAs, but 29% in Cu₂O, whose band edge has d states.", "The static permittivity is too unsure to count as a result. A vibration at Γ is imaginary, at 272i cm⁻¹, so in r²SCAN the crystal would distort, unless zero-point motion or heat holds it. The ions' response holds only at a minimum. Moving the atoms along the vibration at 272i cm⁻¹ would lower the space group to Imm2. From the electrons and the real vibrations alone, the static permittivity would be 21.9 along a, 13.8 along b and 13.2 along c, with a mean of 16.3. That leaves out a polar vibration that came out imaginary or at zero, so a real crystal's value may be far higher for a field along that vibration's dipole.", "The lowest optical vibration's kinetic energy is 94% O, and the highest one's 92% O.", "By site, the lowest vibration's kinetic energy is 93% O1.", "The structure's symmetry forbids piezoelectricity.", "The remaining notes are on the crystal's structure and ground state.", "In r²SCAN, a gap as narrow as this crystal's is often half the real one, or less."], "on_the_method": {"known_error": "In our tests against measurements, in r²SCAN, electronic permittivities under 5, in transition metals' compounds, were typically 10% off (4 crystals)."}}, "run_times": {"this_property": ["r²SCAN DFPT Γ-point phonons, permittivity and Born charges with their ground state (9 atoms, 192 k-points, 768-point k-mesh for the density and further k-points of its own for the field's response): 73 s on 16 vCPUs (Intel Xeon)."]}}